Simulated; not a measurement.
{"formula": "Sr4F9", "space_group": "I4/mmm", "property": "refractive index and optical absorption", "method": {"name": "r²SCAN by independent particles, moved to HSE06's gap, without excitons, local fields, phonons or spin–orbit coupling", "program": "dft", "known_error": "We have no test on magnets, and in our tests on 54 other crystals with direct gaps over 1.2 eV, it missed the refractive index measured below the gap by 3% on average."}, "notes": ["The onsets share the error of HSE06's gap. We have no test on such magnets, and in our tests on 44 magnetic insulators of 3d metals HSE06 missed the measured gap by 0.7 eV on average.", "Coordinates of k are in the reciprocal axes of the conventional cell.", "The remaining notes are on the crystal's structure and ground state.", "Where the moments lie on non-metals, the gap in r²SCAN can be far narrower than a hybrid functional's.", "r²SCAN can choose the wrong magnetic order, or give one to a crystal that really has none."], "caution": "Some of these results are doubtful; see the notes after them.", "structure": {"cell": {"a": 5.844, "c": 11.56}, "sites": [["Sr", "4c", 0, 0.5, 0], ["Sr", "4e", 0, 0, 0.2415], ["F", "2a", 0, 0, 0], ["F", "16m", 0.2417, 0.2417, 0.3731]], "relaxed_in": "r²SCAN", "starting_structure": "a calculated one, made by putting other elements into a structure from the Materials Project or the Crystallography Open Database and relaxing it with the learned potential PET-OMat"}, "values": {"refractive_index_at_long_wavelengths": 1.77, "electronic_permittivity": 3.17, "refractive_index_at_589_nm": 1.99, "refractive_index_at_589_nm_by_polarisation": {"across c": 2.1, "along c": 1.97}, "birefringence_at_long_wavelengths": 0.48, "birefringence_at_589_nm": 1.428, "abbe_number": null, "onset_of_direct_absorption_at_1_per_μm_eV": 1.68, "onset_above_band_gap_eV": 0.07, "onset_of_direct_absorption_at_10_per_μm_eV": 1.94, "direct_absorption_at_589_nm_per_μm": 28, "efficiency_of_an_ideal_solar_cell_0.5_μm_thick_by_direct_absorption_percent": 27.1}, "ground_state": {"method": "r²SCAN", "program": "dft", "energy_above_hull_meV_per_atom": 40, "magnetic_order": "ferromagnetic", "kind_of_order_is_decided_in_this_method": false}, "notes_on_the_results": {"notes": ["Every transition is moved up by 1.34 eV, which makes the least direct gap 1.68 eV, as in HSE06. The band gap in HSE06 is 1.61 eV, and without phonons nothing is absorbed between the two.", "The transition across r²SCAN's least direct gap, at a point near k = (0.29, 0.29, 0), is forbidden or nearly so: its Kane energy 2|p|²/m is under 0.01 eV. No transition at that point up to 3.0 eV higher has a mean Kane energy of 1 eV.", "The polarisations' onsets lie close together: their spread, from where one reaches 1 per μm to where all do, is 0.07 eV.", "Up to 9 eV, the mean ε₂, smoothed, has a peak of 5.0 at 2.1 eV.", "Light of 589 nm lies above the direct gap, so the index there is the real part of a complex one, which we haven't tested and which can change fast with the wavelength. The mean index doesn't rise from 656 nm to 486, where it is 2.41 and 1.28, so it has no Abbe number.", "The mean indices, the absorption, its onsets and the efficiency are from n and k averaged over the three principal polarisations, whose permittivities are the eigenvalues of the complex tensor. The electronic permittivity is the mean of those eigenvalues in the static limit, and so needn't be the mean index squared. At 589 nm the three polarisations have indices of 1.29, 1.97 and 2.72, and coefficients 4πk/λ of 7.4, 27 and 50 per μm. The calculated state has less symmetry than the space group, so the principal polarisations aren't those that the space group singles out, and this spectrum is that of one domain. A figure across c is from ε averaged over that plane. Where the polarisations differ much, a real film or powder can be far from their mean, depending on its grains' size and orientation.", "Sunlight (AM1.5G) offers 25.2 mA/cm² above the band gap of 1.61 eV, of which a film 500 nm thick on a mirror, with no reflection at its front, absorbs 22.5 by direct transitions. With only the radiative loss of a perfect absorber with that gap, a film's efficiency would be 27.1%. That is as uncertain as the absorption near the edge.", "The shift exceeds the gap that it corrects, so the strength of the absorption near the edge is uncertain. Where that absorption is strong, the index is uncertain too, even at long wavelengths. In a magnet one shift for all transitions is crude, and those within an ion's own shell, which colour many such crystals, are missing. Its magnetic order, with its orbitals, has less symmetry than the given structure, and so adds to any difference between polarisations. Domains, or warmth, would average that part out.", "The order of its orbitals, or a slight distortion, splits polarisations that the given structure makes alike, so the spread of the onsets is unsure, and the birefringence may owe something to that order.", "The remaining notes are on the crystal's structure and ground state.", "A distortion to a lower symmetry strains the crystal by up to 1.7% and shifts atoms by up to 0.06 Å, which is averaged out in the structure that is given."]}, "run_times": {"this_property": ["HSE06 single point with band energies (13 atoms, 45 k-points, bands at 5 k-points, spin-polarised): 36 s on 16 vCPUs (AMD EPYC).", "r²SCAN single point with independent-particle optics, 2 runs (13 atoms, 200 k-points, spin-polarised): 20 s (1 k-point for the optics, 36 empty bands) and 2.0 min (62 empty bands) on 16 vCPUs (AMD EPYC).", "Together these used 47 vCPU-minutes."]}}